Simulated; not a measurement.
{"series": "abstraction by a radical, as the crystal changes (reaction: H(g) + Br* → HBr(g); face: (001)-2×1; cover of the other sites: Br)", "what_changes": "the crystal", "about": "These values are gathered from the members' own records, and the series may have further members that aren't given here. A pair of members is compared in the methods that have both. The methods disagree on it if two put it in opposite orders, each by more than any stated margin, and it's otherwise too close to tell if one is within that margin. Signs are counted likewise. A percentage is null where the mean size is within the margin. Agreement between methods doesn't show that they're right.", "quantities": [{"quantity": "the largest rise on the whole way from the reactants to the products, any desorption included, in eV", "methods_and_checks": ["Plane-wave PAW DFT on slabs in the DFT code, with no zero-point terms. A learned potential proposed the structures, r²SCAN+rVV10 converged them, and any other method is a single point on those. This sort of step missed our check against measurements. Against 3 measured activation energies for an H atom to take hydrogen from silicon or diamond, with zero-point terms added and the lowest of our mechanisms for each, r²SCAN+rVV10 was off by 0.15 eV on average (131% of their mean size), and too low in each. Most of that error is diamond's, as silicon has almost no barrier. RPBE has no dispersion term, so can put a state that dispersion binds, as it does a large adsorbed molecule, far too high. The methods' agreement is therefore also counted without it. A value “on a cluster” is a hybrid's on the slab, corrected to the named method on a cluster that is cut from it, and so isn't independent of that hybrid's."], "members": [{"member": "Ge, at a surface Ge atom", "note": "No saddle was found.", "r²SCAN+rVV10": 0.32, "CCSD(T) on a cluster": 0.32, "HSE06-D3(BJ)": 0.38, "rev-vdW-DF2": 0.34, "RPBE": 0.09, "ωB97M-V on a cluster": 0.34}, {"member": "Si, at a surface Si atom", "r²SCAN+rVV10": 0.27, "CCSD(T) on a cluster": 0.31, "HSE06-D3(BJ)": 0.34, "rev-vdW-DF2": 0.28, "RPBE": 0.11, "ωB97M-V on a cluster": 0.33}], "agreement": {"margin": 0.03, "all methods but CCSD(T) on a cluster and RPBE and ωB97M-V on a cluster": {"on_each_member's_sign": {"agree": 2, "disagree": 0}, "on_each_pair's_order": {"agree": 1, "disagree": 0}}, "all methods": {"on_each_member's_sign": {"agree": 2, "disagree": 0}, "on_each_pair's_order": {"agree": 0, "disagree": 0, "too_close_to_tell": 1}}, "HSE06-D3(BJ) against r²SCAN+rVV10": {"on_each_member's_sign": {"agree": 2, "disagree": 0}, "on_each_pair's_order": {"agree": 1, "disagree": 0}, "mean_difference": 0.065, "mean_absolute_difference_as_percent_of_the_mean_size": 22.0, "mean_absolute_difference_in_changes_between_members_as_percent_of_their_mean_size": 20.0}, "rev-vdW-DF2 against r²SCAN+rVV10": {"on_each_member's_sign": {"agree": 2, "disagree": 0}, "on_each_pair's_order": {"agree": 1, "disagree": 0}, "mean_difference": 0.015, "mean_absolute_difference_as_percent_of_the_mean_size": 5.1, "mean_absolute_difference_in_changes_between_members_as_percent_of_their_mean_size": 20.0}, "CCSD(T) on a cluster against r²SCAN+rVV10": {"on_each_member's_sign": {"agree": 2, "disagree": 0}, "on_each_pair's_order": {"agree": 0, "disagree": 0, "too_close_to_tell": 1}, "mean_difference": 0.02, "mean_absolute_difference_as_percent_of_the_mean_size": 6.8, "mean_absolute_difference_in_changes_between_members_as_percent_of_their_mean_size": 80.0}, "RPBE against r²SCAN+rVV10": {"on_each_member's_sign": {"agree": 2, "disagree": 0}, "on_each_pair's_order": {"agree": 0, "disagree": 0, "too_close_to_tell": 1}, "mean_difference": -0.195, "mean_absolute_difference_as_percent_of_the_mean_size": 66.1, "mean_absolute_difference_in_changes_between_members_as_percent_of_their_mean_size": 140.0}, "ωB97M-V on a cluster against r²SCAN+rVV10": {"on_each_member's_sign": {"agree": 2, "disagree": 0}, "on_each_pair's_order": {"agree": 0, "disagree": 0, "too_close_to_tell": 1}, "mean_difference": 0.04, "mean_absolute_difference_as_percent_of_the_mean_size": 13.6, "mean_absolute_difference_in_changes_between_members_as_percent_of_their_mean_size": 80.0}}}, {"quantity": "the adsorption energy, in eV", "methods_and_checks": ["Plane-wave PAW DFT on slabs in the DFT code, with no zero-point terms. A learned potential proposed the structures, r²SCAN+rVV10 converged them, and any other method is a single point on those. This sort of step missed our check against measurements. Against 3 measured activation energies for an H atom to take hydrogen from silicon or diamond, with zero-point terms added and the lowest of our mechanisms for each, r²SCAN+rVV10 was off by 0.15 eV on average (131% of their mean size), and too low in each. Most of that error is diamond's, as silicon has almost no barrier. RPBE has no dispersion term, so can put a state that dispersion binds, as it does a large adsorbed molecule, far too high. The methods' agreement is therefore also counted without it. A value “on a cluster” is a hybrid's on the slab, corrected to the named method on a cluster that is cut from it, and so isn't independent of that hybrid's."], "members": [{"member": "Ge, at a surface Ge atom", "r²SCAN+rVV10": -0.1, "CCSD(T) on a cluster": -0.03, "HSE06-D3(BJ)": -0.03, "rev-vdW-DF2": -0.09, "RPBE": 0.09, "ωB97M-V on a cluster": 0.01}, {"member": "Si, at a surface Si atom", "r²SCAN+rVV10": -0.09, "CCSD(T) on a cluster": -0.03, "HSE06-D3(BJ)": -0.03, "rev-vdW-DF2": -0.09, "RPBE": 0.06, "ωB97M-V on a cluster": 0.0}], "agreement": {"margin": 0.03, "all methods but CCSD(T) on a cluster and RPBE and ωB97M-V on a cluster": {"on_each_member's_sign": {"agree": 0, "disagree": 0, "too_close_to_tell": 2}, "on_each_pair's_order": {"agree": 0, "disagree": 0, "too_close_to_tell": 1}}, "all methods": {"on_each_member's_sign": {"agree": 0, "disagree": 2}, "on_each_pair's_order": {"agree": 0, "disagree": 0, "too_close_to_tell": 1}}, "HSE06-D3(BJ) against r²SCAN+rVV10": {"on_each_member's_sign": {"agree": 0, "disagree": 0, "too_close_to_tell": 2}, "on_each_pair's_order": {"agree": 0, "disagree": 0, "too_close_to_tell": 1}, "mean_difference": 0.065, "mean_absolute_difference_as_percent_of_the_mean_size": 68.4, "mean_absolute_difference_in_changes_between_members_as_percent_of_their_mean_size": null}, "rev-vdW-DF2 against r²SCAN+rVV10": {"on_each_member's_sign": {"agree": 2, "disagree": 0}, "on_each_pair's_order": {"agree": 0, "disagree": 0, "too_close_to_tell": 1}, "mean_difference": 0.005, "mean_absolute_difference_as_percent_of_the_mean_size": 5.3, "mean_absolute_difference_in_changes_between_members_as_percent_of_their_mean_size": null}, "CCSD(T) on a cluster against r²SCAN+rVV10": {"on_each_member's_sign": {"agree": 0, "disagree": 0, "too_close_to_tell": 2}, "on_each_pair's_order": {"agree": 0, "disagree": 0, "too_close_to_tell": 1}, "mean_difference": 0.065, "mean_absolute_difference_as_percent_of_the_mean_size": 68.4, "mean_absolute_difference_in_changes_between_members_as_percent_of_their_mean_size": null}, "RPBE against r²SCAN+rVV10": {"on_each_member's_sign": {"agree": 0, "disagree": 2}, "on_each_pair's_order": {"agree": 0, "disagree": 0, "too_close_to_tell": 1}, "mean_difference": 0.17, "mean_absolute_difference_as_percent_of_the_mean_size": 178.9, "mean_absolute_difference_in_changes_between_members_as_percent_of_their_mean_size": null}, "ωB97M-V on a cluster against r²SCAN+rVV10": {"on_each_member's_sign": {"agree": 0, "disagree": 0, "too_close_to_tell": 2}, "on_each_pair's_order": {"agree": 0, "disagree": 0, "too_close_to_tell": 1}, "mean_difference": 0.1, "mean_absolute_difference_as_percent_of_the_mean_size": 105.3, "mean_absolute_difference_in_changes_between_members_as_percent_of_their_mean_size": null}}}, {"quantity": "the reaction energy, in eV", "methods_and_checks": ["Plane-wave PAW DFT on slabs in the DFT code, with no zero-point terms. A learned potential proposed the structures, r²SCAN+rVV10 converged them, and any other method is a single point on those. This sort of step missed our check against measurements. Against 3 measured activation energies for an H atom to take hydrogen from silicon or diamond, with zero-point terms added and the lowest of our mechanisms for each, r²SCAN+rVV10 was off by 0.15 eV on average (131% of their mean size), and too low in each. Most of that error is diamond's, as silicon has almost no barrier. RPBE has no dispersion term, so can put a state that dispersion binds, as it does a large adsorbed molecule, far too high. The methods' agreement is therefore also counted without it. A value “on a cluster” is a hybrid's on the slab, corrected to the named method on a cluster that is cut from it, and so isn't independent of that hybrid's."], "members": [{"member": "Ge, at a surface Ge atom", "r²SCAN+rVV10": -0.75, "CCSD(T) on a cluster": -0.7, "HSE06-D3(BJ)": -0.62, "rev-vdW-DF2": -0.95, "RPBE": -1.22, "ωB97M-V on a cluster": -0.72}, {"member": "Si, at a surface Si atom", "r²SCAN+rVV10": -0.36, "CCSD(T) on a cluster": -0.29, "HSE06-D3(BJ)": -0.24, "rev-vdW-DF2": -0.5, "RPBE": -0.84, "ωB97M-V on a cluster": -0.23}], "agreement": {"margin": 0.03, "all methods but CCSD(T) on a cluster and RPBE and ωB97M-V on a cluster": {"on_each_member's_sign": {"agree": 2, "disagree": 0}, "on_each_pair's_order": {"agree": 1, "disagree": 0}}, "all methods": {"on_each_member's_sign": {"agree": 2, "disagree": 0}, "on_each_pair's_order": {"agree": 1, "disagree": 0}}, "HSE06-D3(BJ) against r²SCAN+rVV10": {"on_each_member's_sign": {"agree": 2, "disagree": 0}, "on_each_pair's_order": {"agree": 1, "disagree": 0}, "mean_difference": 0.125, "mean_absolute_difference_as_percent_of_the_mean_size": 22.5, "mean_absolute_difference_in_changes_between_members_as_percent_of_their_mean_size": 2.6}, "rev-vdW-DF2 against r²SCAN+rVV10": {"on_each_member's_sign": {"agree": 2, "disagree": 0}, "on_each_pair's_order": {"agree": 1, "disagree": 0}, "mean_difference": -0.17, "mean_absolute_difference_as_percent_of_the_mean_size": 30.6, "mean_absolute_difference_in_changes_between_members_as_percent_of_their_mean_size": 15.4}, "CCSD(T) on a cluster against r²SCAN+rVV10": {"on_each_member's_sign": {"agree": 2, "disagree": 0}, "on_each_pair's_order": {"agree": 1, "disagree": 0}, "mean_difference": 0.06, "mean_absolute_difference_as_percent_of_the_mean_size": 10.8, "mean_absolute_difference_in_changes_between_members_as_percent_of_their_mean_size": 5.1}, "RPBE against r²SCAN+rVV10": {"on_each_member's_sign": {"agree": 2, "disagree": 0}, "on_each_pair's_order": {"agree": 1, "disagree": 0}, "mean_difference": -0.475, "mean_absolute_difference_as_percent_of_the_mean_size": 85.6, "mean_absolute_difference_in_changes_between_members_as_percent_of_their_mean_size": 2.6}, "ωB97M-V on a cluster against r²SCAN+rVV10": {"on_each_member's_sign": {"agree": 2, "disagree": 0}, "on_each_pair's_order": {"agree": 1, "disagree": 0}, "mean_difference": 0.08, "mean_absolute_difference_as_percent_of_the_mean_size": 14.4, "mean_absolute_difference_in_changes_between_members_as_percent_of_their_mean_size": 25.6}}}]}